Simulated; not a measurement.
{"formula": "MnCoB", "space_group": "Pnma", "property": "orbital make-up of the electronic states", "method": {"name": "r²SCAN, with Löwdin's projections of the states", "program": "our DFT code", "known_error": "In our tests on 61 crystals, our DFT code and VASP agreed within 0.05 eV on a centre and 1 point on a share nine times in ten, but another choice of orbitals often changes a share by 10 to 60% of itself, and typically moves a centre by 0.1 eV, or by 0.3 for an early metal's d and 0.7 for a metal's p."}, "notes": ["Our DFT code projects the states on free atoms' orbitals, made orthogonal by Löwdin's method, and our own script averages over energy, so counts and shares are approximate.", "A shell's centre is the mean energy of the middle 80% of its filled states, over all its element's atoms, and its marks are the means around their 10% and 90% points. Its count includes its share of the bonds, so a formally empty shell has one too.", "Energies are from the Fermi level, and states are counted down to −12 eV, or −17 for B 2p. A shell may have gaps between its marks, so its centre is a mean and needn't be a level. Weight in a distant band can pull a mark far out, and the centre too.", "Densities of states are of both spins, and are converged to about 5%, except beside narrow peaks and in dips. Those at the Fermi level are averaged over about 0.1 eV, so beside a steep edge they take in its tail.", "The rest of the states lies in shells that aren't named, such as most elements' outer s, or in no orbital, as between the atoms. Most metals' empty p shells aren't projected on, so their neighbours' counts and shares take in part of that weight.", "The remaining notes are on the crystal's structure and ground state.", "r²SCAN puts the magnetic metals Cr, Fe and Co too low in energy beside many of their compounds, so one that has been made can seem unstable, most of all where that element is among its competing phases.", "r²SCAN can give a metal moments that are too large, or that the real one lacks, and can choose the wrong order.", "r²SCAN's large moments on Mn made several metals' volumes over 5% too large in our tests."], "values": {"filled_shells": {"Mn 3d": {"electrons_per_atom": 5.7, "centre_eV": -2.78, "lower_mark_eV": -5.3, "upper_mark_eV": -1.1}, "Co 3d": {"electrons_per_atom": 7.7, "centre_eV": -3.02, "lower_mark_eV": -5.4, "upper_mark_eV": -1.2}, "B 2p": {"electrons_per_atom": 2.8, "centre_eV": -4.38, "lower_mark_eV": -6.9, "upper_mark_eV": -1.6}}, "states_at_the_fermi_level_per_eV_per_atom": 0.48, "mean_states_per_eV_per_atom_in_ranges_from_the_fermi_level": {"−1.5 to 0 eV": 0.54, "−0.3 to 0 eV": 0.41, "0 to 0.3 eV": 0.5, "0 to 1.5 eV": 0.54}, "shares_at_the_fermi_level_percent": {"Co 3d": 50, "Mn 3d": 30, "B 2p": 13, "the rest": 7}, "states_at_the_fermi_level_per_eV_per_atom_of_its_element": {"Mn 3d": 0.43, "Co 3d": 0.71, "B 2p": 0.19}}, "structure": {"cell": {"a": 5.717, "b": 2.965, "c": 6.745}, "sites": [["Mn", "4c", 0.0292, 0.25, 0.1705], ["Co", "4c", 0.1498, 0.25, 0.5609], ["B", "4c", 0.2707, 0.25, 0.8617]], "relaxed_in": "r²SCAN", "starting_structure": "a calculated one from the Open Quantum Materials Database"}, "ground_state": {"method": "r²SCAN", "program": "our DFT code", "energy_above_hull_meV_per_atom": 56, "magnetic_order": "ferromagnetic"}, "notes_on_the_results": {"notes": ["Within 1.5 eV of the Fermi level the density of states, per eV and atom and averaged over about 0.1 eV, is highest (1.49) at the lower end of that range. Within 1.5 eV of the Fermi level it is lowest (0.31) at +1.30 eV.", "The remaining notes are on the crystal's structure and ground state.", "The crystal lies 56 meV per atom above another structure of this formula, one from Alexandria in space group Pmma."]}, "run_times": {"this_property": ["Our DFT code, r²SCAN single point with density of states (12 atoms, 432 k-points, 2,640-point k-mesh for the density of states, spin-polarised): 68 s on 16 vCPUs (AMD EPYC)."]}}